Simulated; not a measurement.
{"film": "organosilicate glass (SiCOH) with one methyl group to each Si", "guest": "Li", "method": "Plane-wave PAW DFT in our DFT code, at Γ, in fixed periodic cells with one added atom of the guest. Many starts were proposed by a learned potential, and r²SCAN found every structure here, with a cutoff of 330 eV, coarse grids and a held total spin. Energies are single points at those structures, with a free spin and the program's search for lower electronic states, in r²SCAN, r²SCAN+rVV10 and PBEsol at 570 eV, and in HSE06 and DD-PBE0 at 510 eV. (The cutoffs are smooth, and the program's warnings quote their upper ends, 10% higher.) Another method may prefer another site, spin or path than r²SCAN's. DD-PBE0 is PBE0 with 1/ε∞ of exact exchange, here 0.47. A full shell with a wide gap was tested for a magnetic state only in r²SCAN. There is no spin–orbit coupling, and no thermal or zero-point term. A cell's highest filled and lowest empty Kohn–Sham levels are given where they lie at the guest, shifted for its images, which can put them outside the gap.", "cells": "The film is modelled by 5 periodic cells, with no surface, which were chosen from 12 for a low energy and a wide gap. Each was built from chosen groups, with no dangling bond, by Wooten, Winer and Weaire's bond switching on our own rough springs, at a chosen 1.3 g/cm³, so its chemistry is assumed, and a deposited film has more defects. The learned potential PET-MAD-S 1.6 then relaxed each, with or without a brief anneal, and kept whichever of 70 or more local disturbances lowered it, and r²SCAN+rVV10 relaxed it to zero stress. This record uses 3 of them.", "check_against_measurements": "We found no measured energy of solution or charge level to check these against. Ten ions' bonds in silica, two silicate glasses and As₂Se₃ were a mean of 3.7% from those in X-ray absorption, and mostly too long, which missed our mark of 3%. The measured ions have compensating charges nearby, which these lack, and six are in a glass of another composition.", "known_errors": "Cells scatter by a median 0.14 eV, and in 10 trials another seed's first search moved the stablest energy by a mean of 0.15 eV (each about 6% of a typical one), and at worst by 0.65 eV. In cells four times as large, 9 energies at charge +1 moved by a mean of 0.02 eV (about 1%), 16 at +2 by 0.10 eV (2%), and 10 at higher charges by 0.25 eV (5%), and at worst by 0.53 eV. About a tenth of charged sites have a potential that is centred away from the guest, and can be further off. VASP's r²SCAN, at the same structures, differed from 21 energies of solution by a mean of 0.04 eV (1.5%). A search twice as hard found a site over 0.1 eV lower for 16 of 81 charges, and ended that much higher for 3. Real films have rarer and deeper sites, and other defects, than a few small cells do, and their density may differ.", "film_alone": {"atoms_in_a_cell": {"Si": 22, "C": 22, "O": 33, "H": 66}, "density_g_per_cm3": 1.5, "r²SCAN_permittivity_at_Γ_as_a_median_of_three_cells": {"static": 3.07, "optical": 2.14}, "gap_at_Γ_eV": {"r²SCAN": 6.06, "r²SCAN+rVV10": 5.91, "PBEsol": 5.47, "HSE06": 6.88, "DD-PBE0": 9.55}}, "definitions": "An energy of solution is that of moving one atom from its own crystal (bcc Li, relaxed in each semilocal method on a dense mesh), or from the vacuum, to the lowest site found in a cell. Any electrons go to or from the middle of that method's gap. A real contact sets another Fermi level, and each eV higher adds the charge × 1 eV, so a negative energy needn't mean that the metal dissolves. A charge is the whole cell's, and needn't be the guest's oxidation state. Its images are corrected by Kumagai and Oba's scheme. Charges from 0 to +1 were tried. A learned potential relaxed over 100 starts in a cell, in its voids and its bonds, and at each charge r²SCAN relaxed the lowest few and some others. The guest replaces no atom, so a slow reaction with the film could end lower. A charge has values only if r²SCAN leaves no loose electron, hole or spin in the film in at least half of the cells, though the film's own bonds may take up or give a pair of electrons. A level under 0 or over the gap lies in a band. Two of the film's atoms count as bonded up to 0.33 Å over their covalent radii's sum, unless both are Si, Ge, B or P and they share two or more N, O or C neighbours. A bond is listed as broken or made only if their distance also changes by over 0.5 Å, and a metal's contacts with metals, Si or Ge aren't listed.", "stablest_charge_at_mid-gap": {"r²SCAN": "+1", "r²SCAN+rVV10": "+1", "PBEsol": "+1", "HSE06": "+1", "DD-PBE0": "+1"}, "its_mean_energy_of_solution_eV": {"from_its_crystal": {"r²SCAN": -1.27, "r²SCAN+rVV10": -1.39, "PBEsol": -1.24}, "from_the_free_atom": {"r²SCAN": -2.85, "r²SCAN+rVV10": -3.01, "PBEsol": -2.92, "HSE06": -2.98, "DD-PBE0": -3.26}}, "references'_moments_μB": {"the_free_atom": 1.0}, "methods_agree_on": {"the_sign_from_its_crystal": true, "the_sign_from_the_free_atom": true}, "by_charge": {"+1": {"mean_from_its_crystal_eV": {"r²SCAN": -1.27, "r²SCAN+rVV10": -1.39, "PBEsol": -1.24}, "mean_from_the_free_atom_eV": {"r²SCAN": -2.85, "r²SCAN+rVV10": -3.01, "PBEsol": -2.92, "HSE06": -2.98, "DD-PBE0": -3.26}, "r²SCAN_lowest_sites": {"cell 1": {"from_its_crystal_eV": -1.56, "charge_correction_in_that_eV": 0.52, "film's_bonds_changed": "none", "neighbours_Å": "O 2.02, O 2.06, O 2.10, O 2.23", "guest's_Bader_charge_e": 0.92, "cell's_moment_μB": 0, "atoms_within_3.6_Å_of_the_guest_xyz": "O 1.87 0.19 -0.73; O -1.23 -0.15 1.64; O -0.90 -1.28 -1.40; O 0.06 1.81 -1.30; O 1.10 0.63 2.31; Si 1.67 1.63 -1.52; O -2.36 0.86 -1.37; Si -2.47 -0.76 -1.36; Si -0.38 0.42 2.95; O 2.37 -1.90 0.73; Si 3.07 -0.56 0.13; Si -1.46 2.11 -1.87; Si -2.61 -1.09 1.63; O -3.08 -1.19 0.08; Si -0.03 -2.40 -2.28; O 1.06 -3.02 -1.26; O 0.18 -3.22 1.24; Si 1.51 -3.22 0.29"}, "cell 2": {"from_its_crystal_eV": -0.9, "charge_correction_in_that_eV": 0.54, "film's_bonds_changed": "none", "neighbours_Å": "O 1.98, O 2.04, O 2.04", "guest's_Bader_charge_e": 0.92, "cell's_moment_μB": 0, "atoms_within_3.6_Å_of_the_guest_xyz": "O 0.16 1.88 -0.60; O -1.41 -0.89 -1.18; O 1.67 -1.10 0.40; H -1.36 0.90 1.70; H 1.45 -0.33 -2.20; O 2.05 1.34 1.07; Si -0.42 -1.96 -1.98; Si 1.74 2.28 -0.22; O 0.21 -2.86 -0.78; Si 2.67 -0.15 1.35; Si -2.65 0.12 -1.66; C 0.89 -0.99 -2.86; Si 1.66 -2.71 -0.03; Si -0.86 2.60 -1.72; O -1.87 1.43 -2.22; C -1.85 0.83 2.67; O 2.65 1.77 -1.45; H -3.35 1.21 0.46"}, "cell 3": {"from_its_crystal_eV": -1.36, "charge_correction_in_that_eV": 0.53, "film's_bonds_changed": "none", "neighbours_Å": "O 1.95, O 1.98, O 2.07, O 2.12", "guest's_Bader_charge_e": 0.92, "cell's_moment_μB": 0, "atoms_within_3.6_Å_of_the_guest_xyz": "O 1.77 0.23 0.79; O -1.28 -0.03 -1.51; O -0.35 1.09 1.72; O 0.64 -1.57 -1.26; Si -0.82 -1.54 -2.01; Si 1.26 1.18 2.04; O -2.65 0.02 1.49; H -1.71 2.52 -0.05; Si 3.15 0.10 -0.11; Si -1.80 0.94 2.52; H 2.18 1.08 -2.13; Si -2.65 0.89 -1.66; H -1.94 -2.75 -0.23; Si 2.07 -2.41 -1.35; O 3.18 -1.42 -0.69; C -2.24 2.56 -1.00"}}}}, "charges_with_no_value": {"0": "In r²SCAN an electron lies in the film, away from the guest, in most or all of the cells."}, "run_times": ["the guest's starting places, by geometry alone, 3 runs: 17 to 22 s each on 4 vCPUs (Intel Xeon).", "relaxations with a learned potential, and not DFT, 12 runs (144 atoms): 7 to 34 s each on one shared H100.", "relaxations at each charge, in r²SCAN at the searches' cutoff, in our DFT code, 3 runs (144 atoms): 597 to 875 s each on 8 vCPUs (AMD EPYC, Intel Xeon).", "single points in r²SCAN, then r²SCAN+rVV10, then PBEsol, with the search for lower states, in our DFT code, 6 runs (143 to 144 atoms): 48 to 103 s each on 8 vCPUs (AMD EPYC, Intel Xeon).", "single points in HSE06, then DD-PBE0, with the search for lower states, in our DFT code, 6 runs (143 to 144 atoms): 13 to 26 s each on one H200.", "relaxations of the film with the guest taken out, in r²SCAN at the searches' cutoff, in our DFT code, 3 runs (143 atoms): 59 to 88 s each on 4 vCPUs (AMD EPYC).", "the free atom in r²SCAN, in our DFT code (1 atoms): 29 s on 8 vCPUs (AMD EPYC).", "the free atom in r²SCAN+rVV10, in our DFT code (1 atoms): 35 s on 8 vCPUs (AMD EPYC).", "the free atom in PBEsol, in our DFT code (1 atoms): 17 s on 8 vCPUs (AMD EPYC).", "the free atom in HSE06, in our DFT code (1 atoms): 22 s on 8 vCPUs (AMD EPYC).", "the free atom in DD-PBE0, in our DFT code (1 atoms): 25 s on 8 vCPUs (AMD EPYC).", "the guest's own crystal, relaxed in r²SCAN, in our DFT code (1 atoms): 8 s on 8 vCPUs (AMD EPYC).", "the guest's own crystal, relaxed in r²SCAN+rVV10, in our DFT code (1 atoms): 10 s on 8 vCPUs (AMD EPYC).", "the guest's own crystal, relaxed in PBEsol, in our DFT code (1 atoms): 7 s on 8 vCPUs (AMD EPYC)."]}